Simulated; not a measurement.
{"reaction": "PbBr → Pb + Br", "what": "Loss of Br from lead monobromide as a radical, in the gas", "about": "Each species is calculated as one uncharged molecule in vacuum, in its lowest form found, whatever its form in a real solid, liquid or vapour. Molecules are chosen to fill series, and some have never been made.", "series": ["Loss of Br from MBr as a radical, in the gas", "Loss of X from PbX as a radical, in the gas", "Loss of Br from PbBrₙ as a radical, in the gas"], "method": {"program": "The DFT code, in Gaussian basis sets, with all electrons and scalar relativity (X2C).", "structures": "Shapes, conformers and spins were searched with the learned potential OrbMol-v2. The lowest few of each spin were then relaxed in PBE0-D3(BJ), which also gave the harmonic vibrations. That used x2c-TZVPPall on C and H, and the energies' basis on other atoms.", "energies": "Single points on those structures, each with a search for lower electronic states, in x2c-TZVPPall (quadruple zeta from K on) with added diffuse functions, and with no counterpoise correction. Open shells are unrestricted, and so is a singlet where that lowers it. Each species has the spin that is lowest in ωB97M-V, which is the main method. ωB97M(2) is a double hybrid.", "CCSD(T)": "On restricted Hartree–Fock orbitals, in x2c-TZVPPall, plus MP2's change on going to x2c-QZVPPall with added diffuse functions. Hf to Hg instead have cc-pwCVTZ-PP and cc-pwCVQZ-PP, with core potentials. The valence is correlated, with any shells just under it, and the rest is frozen. It isn't extrapolated to a complete basis.", "thermal_terms": "An ideal gas at 1 bar, of rigid rotors with PBE0-D3(BJ)'s unscaled harmonic vibrations. The entropy of modes under about 100 cm⁻¹ is damped by Grimme's formula. Only one conformer counts, so entropies and free energies of floppy molecules are rough. All the methods share these terms, and the spin–orbit shift.", "charges_and_bond_orders": "Intrinsic charges and spin populations come from the DFT code's own form of intrinsic atomic orbitals, and bond orders are Wiberg–Mayer indices in similar orbitals.", "spin_orbit_coupling": "Its shift is that of self-consistent two-component PBE0, in a triple-zeta basis with spin–orbit core potentials on heavy atoms. A light degenerate radical has its first-order lowering instead, and a free F, Cl or Br atom has its hydride's shift plus that lowering (an atom's from the DFT code's built-in PBE atom)."}, "check_against_measurements": "On 36 measured main-group bond enthalpies (nearly all to H, halogens or alkyls, and none of them to Ga or In), ωB97M-V is off by a mean of 10 kJ/mol (3.1%), and passes the marks that were set beforehand. Its changes between like molecules are 18% off, and 40 of the 40 clear ones have the right sign. The other methods' mean errors are PBE0-D3(BJ) 4.7% on 39, r²SCAN-D4 5.4% on 39, ωB97M(2) 3.3%, CCSD(T) 3.3% on 38. Cases that the two ωB97M functionals were probably fitted to don't count for those.", "check_of_the_search": "Of 139 random reactions that were searched again, with 2.5 times the effort and other random starts, 0 of 263 species and 2 of 32 saddles came out over 4 kJ/mol lower. The largest fall in a barrier was 41 kJ/mol (13%). The reaction enthalpies moved by a mean of 0.1 kJ/mol (0.04%). That leaves out 1 whose repeat hadn't ended.", "doubts": ["PbBr has a degenerate ground state, whose spin–orbit lowering (about 41 kJ/mol to first order) is treated only roughly, and may be missed in part or wholly. Every method shares that error.", "Pb has a degenerate ground state, whose spin–orbit lowering (about 110 kJ/mol to first order) is treated only roughly, and may be missed in part or wholly. Every method shares that error."], "products_less_reactants": {"enthalpy_at_298_K_kJ_per_mol": {"ωB97M-V": 253.4, "PBE0-D3(BJ)": 266.1, "r²SCAN-D4": 271.2, "ωB97M(2)": 260.3, "CCSD(T)": 256.6}, "agreement": "The 5 values agree on its sign. They span 18 kJ/mol, or 7% of ωB97M-V's.", "its_parts_kJ_per_mol": {"ωB97M-V electronic energy": 323.8, "spin–orbit shift": -71.3, "PBE0-D3(BJ) zero-point energy": -1.3, "heating to 298 K": 2.3}, "PBE0-D3(BJ)_entropy_at_298_K_J_per_mol_K": 78, "ωB97M-V_Gibbs_energy_at_1_bar_kJ_per_mol": {"298 K": 230, "500 K": 214, "700 K": 198}, "D3(BJ)_dispersion's_part_of_PBE0's_value_kJ_per_mol": 3.9}, "the_broken_bond_in_PBE0-D3(BJ)": {"ligand": "Br", "distances_Å": {"Pb–Br": 2.6}, "bond_order": 1.06, "relaxed_force_constant_N_per_m": 152, "ligand's_intrinsic_charge_e": -0.35, "ligand's_Bader_charge_e": -0.54, "electronic_energy_to_part_the_unrelaxed_fragments_kJ_per_mol": 336, "their_relaxation_afterwards_kJ_per_mol": {"the rest": 0, "the ligand": 0}}, "ceilings_on_the_rate": {"method": "A rough ceiling, as no path was searched: the equilibrium constant, times the rate at which the two products would rejoin if every collision of hard spheres 5 Å across did so, and at most kT/h. A barrier to rejoining, a change of spin or the need to line up makes the real rate lower, perhaps by powers of ten. It's the forward rate alone, in the high-pressure limit, so a small molecule at a reactor's pressure can be far slower, and a surface far faster. The rates aren't checked against measurements, and an error of 10 kJ/mol changes one 8-fold at 300 °C. The methods share their entropies, whose error can be tenfold too, and isn't in the spread.", "200 °C": {"log10_of_the_rate_per_s": {"ωB97M-V": -14.2, "PBE0-D3(BJ)": -15.6, "r²SCAN-D4": -16.1, "ωB97M(2)": -14.9, "CCSD(T)": -14.5}, "spread_across_methods_in_powers_of_ten": 2.0, "in_ωB97M-V": {"set_by": "the products' parting", "ΔH_kJ_per_mol": 254, "log10_of_the_prefactor_of_exp(−ΔH/RT)_per_s": 13.9}}, "300 °C": {"log10_of_the_rate_per_s": {"ωB97M-V": -9.3, "PBE0-D3(BJ)": -10.5, "r²SCAN-D4": -10.9, "ωB97M(2)": -10.0, "CCSD(T)": -9.6}, "spread_across_methods_in_powers_of_ten": 1.6, "in_ωB97M-V": {"set_by": "the products' parting", "ΔH_kJ_per_mol": 255, "log10_of_the_prefactor_of_exp(−ΔH/RT)_per_s": 13.9}}, "400 °C": {"log10_of_the_rate_per_s": {"ωB97M-V": -5.9, "PBE0-D3(BJ)": -6.9, "r²SCAN-D4": -7.3, "ωB97M(2)": -6.4, "CCSD(T)": -6.1}, "spread_across_methods_in_powers_of_ten": 1.4, "in_ωB97M-V": {"set_by": "the products' parting", "ΔH_kJ_per_mol": 255, "log10_of_the_prefactor_of_exp(−ΔH/RT)_per_s": 13.9}}}, "species": [{"species": "PbBr", "name": "lead monobromide", "formula": "BrPb", "spin": "doublet", "⟨S²⟩_in_ωB97M-V": 0.753, "spins_tried": ["doublet", "quartet"], "starts_relaxed": {"by the learned potential": 18, "by DFT, until clearly higher": 2}, "in_PBE0-D3(BJ)": {"bonds_to_the_centre": [{"ligand": "Br", "count": 1, "distances_Å": {"Pb–Br": 2.6}, "bond_order": 1.06, "relaxed_force_constant_N_per_m": 152, "ligand's_intrinsic_charge_e": -0.35}], "centre's_charge_e": {"intrinsic": 0.35, "Bader": 0.54}, "centre's_intrinsic_spin_population": 0.97, "dipole_moment_D": 3.36, "highest_filled_level_eV": -4.86, "orbital_gap_eV": 1.74, "zero_point_energy_kJ_per_mol": 1.3, "entropy_at_298_K_J_per_mol_K": 273, "strongest_harmonic_infrared_bands_[cm⁻¹,km/mol]": [[211, 28]], "atoms_Å": "Pb 0.000 0.000 0.000; Br -0.236 -2.575 0.272"}}, {"species": "Pb", "name": "lead atom", "formula": "Pb", "spin": "triplet", "⟨S²⟩_in_ωB97M-V": 2.004, "spins_tried": ["singlet", "triplet"], "electronic_energies_of_other_low_spins_over_this_one_kJ_per_mol": {"broken-symmetry singlet (a mixture of spins, with ⟨S²⟩ = 1.01 in ωB97M-V)": {"ωB97M-V": 20.3, "PBE0-D3(BJ)": 26.5, "r²SCAN-D4": 22.1, "ωB97M(2)": 25.0}}, "in_PBE0-D3(BJ)": {"centre's_intrinsic_spin_population": 2.0, "dipole_moment_D": 0.0, "highest_filled_level_eV": -4.8, "orbital_gap_eV": 1.74, "zero_point_energy_kJ_per_mol": 0.0, "entropy_at_298_K_J_per_mol_K": 175, "atoms_Å": "Pb 0.000 0.000 0.000"}}, {"species": "Br", "name": "bromine atom", "formula": "Br", "smiles": "[Br]", "spin": "doublet", "⟨S²⟩_in_ωB97M-V": 0.752}], "run_times": ["search over shapes, conformers and spins, with the learned potential OrbMol-v2 (2 atoms): 14 s on 4 vCPUs (AMD EPYC).", "PBE0-D3(BJ) relaxations and vibrations, in the DFT code, 3 runs (1 to 2 atoms): 7 to 241 s each on 4 vCPUs (AMD EPYC, Intel Xeon).", "single points in four functionals, with PBE0's charges and bond orders, in the DFT code, 4 runs (1 to 2 atoms): 12 to 72 s each on 4 vCPUs (AMD EPYC, Intel Xeon).", "PBE0 single points without and with spin–orbit coupling, in the DFT code, 3 runs (1 to 2 atoms): 3 to 14 s each on 4 vCPUs (AMD EPYC).", "CCSD(T) in a triple-zeta basis, and MP2 in a quadruple-zeta one, in the DFT code (2 atoms): 25 s on 8 vCPUs (AMD EPYC).", "CCSD(T) in a triple-zeta basis, and MP2 in a quadruple-zeta one, in the DFT code, 2 runs (1 atoms): 4 to 11 s each on 4 vCPUs (AMD EPYC).", "PBE0-D3(BJ) single points of the two unrelaxed fragments, in the DFT code (1 atoms): 10 s on 4 vCPUs (AMD EPYC)."]}